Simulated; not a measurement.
{"formula": "BaGe2P2", "space_group": "P4_2mc", "property": "lattice thermal conductivity", "of": {"temperature_K": 600}, "method": {"name": "the phonons' Boltzmann equation with three-phonon, four-phonon and isotope scattering, and wave-like tunnelling between branches, on forces from r²SCAN", "program": "The DFT code, phono3py 4.13 and FourPhonon 1.3, with our own scripts for the force constants", "known_error": "In our test of r²SCAN near 300 K on 44 crystals that are bonded in three dimensions, it lay typically 13% above single crystals' measured values and 50% above polycrystals', and one in ten was off by a factor of 2."}, "notes": ["The conductivity is a mean over directions, for the perfect lattice as it is at 0 K, whether or not that survives to this temperature.", "The force constants were fitted to the forces in 70 randomly displaced supercells, with Born charges found by perturbation theory with r²SCAN.", "The strongest bonds set the cubic forces' share, which says little of a loosely held atom.", "The carriers' medians are weighted by the heat that each mode carries, and that of the free path needn't be the product of the other two. These medians follow whichever modes still carry the heat, so more scattering can raise them.", "Branches are counted from the lowest at each wavevector.", "The phonons' mesh has 343 wavevectors, and a listed mode's share of the heat is that of all its equivalent wavevectors together. The modes nearest Γ also stand for the longer waves that the mesh misses, so their shares, and those of the lowest frequencies, depend on the mesh. The four-phonon rates are sampled at random, so the lifetime and share of a mode that is scattered mostly that way can be far off.", "Tunnelling between branches is in the conductivity, and is left out of the shares of the heat and of the medians.", "The grains' walls are taken to scatter every phonon. The values by axis within one grain have the bulk crystal's tunnelling.", "An element's sites are numbered in the order in which the structure lists them.", "Wavevectors q are in the reciprocal axes of the conventional cell."], "values": {"conductivity_W_per_m_K": 1.1, "conductivity_by_axis_W_per_m_K": {"a": 1.1, "b": 1.1, "c": 1.1}, "isotopically_pure_conductivity_W_per_m_K": 1.1, "conductivity_in_100_nm_grains_W_per_m_K": 0.8, "conductivity_by_axis_within_one_100_nm_grain_W_per_m_K": {"a": 0.82, "b": 0.82, "c": 0.77}, "frequency_below_which_heat_is_carried_in_100_nm_grains_cm-1": {"50%": 38, "90%": 108}, "percent_of_heat_by_the_lowest_three_branches_in_100_nm_grains": 67, "lattice_thermal_diffusivity_mm2_per_s": 0.69, "isochoric_heat_capacity_MJ_per_m3_K": 1.62, "heat_carriers": {"median_free_path_nm": 32, "median_speed_km_per_s": 2.5, "median_lifetime_ps": 12, "percent_of_heat_capacity_that_carries_half_the_heat": 0.25}, "frequency_below_which_heat_is_carried_cm-1": {"50%": 30, "90%": 88}, "percent_of_heat_by_frequency_cm-1": {"0 to 40": 69, "40 to 60": 12, "60 to 80": 6, "80 to 100": 5, "100 to 120": 2, "120 to 140": 2, "over 140": 4}, "percent_of_heat_by_branch": {"1": 17, "2": 35, "3": 26, "4": 1, "5": 1, "6": 1, "7 to 60": 19}, "modes_that_carry_the_most_heat": [{"branch": 2, "at": "q = (1/7, 0, 1/7)", "equivalent_wavevectors": 8, "frequency_cm-1": 23, "speed_km_per_s": 2.6, "lifetime_ps": 61, "percent_of_heat": 13.4}, {"branch": 3, "at": "q = (1/7, 0, 0)", "equivalent_wavevectors": 4, "frequency_cm-1": 30, "speed_km_per_s": 4.7, "lifetime_ps": 23, "percent_of_heat": 10.3}, {"branch": 3, "at": "q = (0, 0, 1/7)", "equivalent_wavevectors": 2, "frequency_cm-1": 26, "speed_km_per_s": 4.6, "lifetime_ps": 39, "percent_of_heat": 7.1}, {"branch": 2, "at": "q = (1/7, 1/7, 0)", "equivalent_wavevectors": 4, "frequency_cm-1": 27, "speed_km_per_s": 2.8, "lifetime_ps": 44, "percent_of_heat": 5.6}, {"branch": 3, "at": "q = (1/7, 0, 1/7)", "equivalent_wavevectors": 8, "frequency_cm-1": 39, "speed_km_per_s": 4.3, "lifetime_ps": 7.7, "percent_of_heat": 4.6}, {"branch": 2, "at": "q = (1/7, 1/7, 1/7)", "equivalent_wavevectors": 8, "frequency_cm-1": 30, "speed_km_per_s": 2.6, "lifetime_ps": 15, "percent_of_heat": 3.0}, {"branch": 1, "at": "q = (1/7, 1/7, 1/7)", "equivalent_wavevectors": 8, "frequency_cm-1": 27, "speed_km_per_s": 2.4, "lifetime_ps": 16, "percent_of_heat": 2.7}, {"branch": 1, "at": "q = (1/7, 0, 1/7)", "equivalent_wavevectors": 8, "frequency_cm-1": 20, "speed_km_per_s": 2.4, "lifetime_ps": 12, "percent_of_heat": 2.1}], "heat_capacity_weighted_anharmonic_linewidth_percent_of_frequency": 4.0, "cubic_forces_at_classical_thermal_displacements_percent_of_harmonic": 26, "four_phonon_percent_of_heat_carrying_phonons_scattering": 15, "tunnelling_percent_of_conductivity": 16}, "structure": {"cell": {"a": 7.66, "c": 8.54}, "sites": [["Ba", "2a", 0, 0, 0], ["Ba", "2c", 0, 0.5, 0.0287], ["Ge", "4e", 0.1666, 0.5, 0.6174], ["Ge", "4e", 0.3321, 0.5, 0.369], ["P", "8f", 0.2349, 0.2503, 0.7588]], "relaxed_in": "r²SCAN", "starting_structure": "a measured one from the Crystallography Open Database"}, "ground_state": {"method": "r²SCAN", "program": "dft", "energy_above_hull_meV_per_atom": 0, "magnetic_order": "none"}, "notes_on_the_results": {"notes": ["The conductivity would be 17% higher without four-phonon scattering, and unchanged in the relaxation-time approximation.", "Our own correction for the longest sound waves, which phono3py's mesh samples poorly, gives 17% of the conductivity.", "Tunnelling isn't calculated again for the mean values without four-phonon scattering, with one isotope of each element and in grains, but is held at 0.18 W/(m K).", "By the fitted force constants, the lowest optical mode at Γ is 50 cm⁻¹, moving the atoms mostly perpendicular to c, with 98% of its kinetic energy on Ba (57% on Ba1 and 42% on Ba2); and the lowest mode of the waves that double the cell, at X, is 41 cm⁻¹, moving the atoms mostly perpendicular to c, with 49% of its kinetic energy on Ba (49% on Ba2), 39% on Ge (23% on Ge2 and 16% on Ge1) and 12% on P.", "A separate calculation of its harmonic spectrum, by frozen waves, found no imaginary mode at its own wavevectors.", "The remaining notes are on the crystal's structure and ground state.", "At its size, the gap in r²SCAN is typically 20 to 40% too narrow, by our tests, and can be under half the real one."]}, "run_times": {"this_property": ["Drawing of randomly displaced supercells: 2 s on 4 vCPUs (Intel Xeon).", "r²SCAN single point, 74 runs: from 10 s (60 atoms, 4 k-points) to 51 s (100 atoms, 2×2×2 k-mesh) on 16 vCPUs, summing to 31 min.", "r²SCAN DFPT permittivity and Born charges with their ground state (20 atoms, 48 k-points, 192-point k-mesh for the density and further k-points of its own for the field's response): 2.2 min on 16 vCPUs (AMD EPYC).", "phono3py and FourPhonon, phonon Boltzmann transport with three-phonon scattering and randomly sampled four-phonon processes, after a fit of force constants to given forces (20 atoms, 343 three-phonon q-points): 3.0 min on 16 vCPUs (Intel Xeon).", "Together these used 9.5 vCPU-hours."]}}